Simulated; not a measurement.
{"formula": "BaSrCaMgSi2O8", "space_group": "P3m1", "property": "Seebeck coefficient against doping and temperature", "of": {"carriers": "holes"}, "method": {"name": "Boltzmann equation at a constant relaxation time, on HSE06's bands with spin–orbit coupling, as our own script fitted them to its levels and r²SCAN's", "program": "The DFT code and BoltzTraP2 26.3.1", "known_error": "In our only tests with gaps over 1 eV in r²SCAN, on three oxides and TiCoSb, whose gaps reach 2.2 eV, it fell short of all 14 measured coefficients, typically by a third."}, "notes": ["BoltzTraP2 interpolated the bands from 149 k-points that symmetry leaves distinct, and misses further points near the edges by about 2 meV.", "Each mass is that of one parabolic band with as many holes and the same conductivity or Seebeck coefficient.", "The values without an axis are for grains of all orientations side by side.", "While one sign of carrier conducts, the coefficient depends on how the relaxation time changes with energy, and not on its length. The second set of values has scattering in proportion to the density of states, which in doped crystals missed measurements by more, nearly always falling short, and sometimes had the wrong sign.", "Doping only moves the Fermi level in the static crystal's bands, which is crude at 10²¹ per cm³. Phonon drag and polarons are left out, and whether the crystal can be so doped or so heated isn't calculated.", "The remaining notes are on the crystal's structure and ground state.", "The gap in r²SCAN is typically 20 to 30% too narrow, by our tests."], "caution": "Some of these results are doubtful; see the notes after them.", "structure": {"cell": {"a": 5.463, "c": 6.908}, "sites": [["Ba", "1a", 0, 0, 0], ["Sr", "1b", "1/3", "2/3", 0.3441], ["Ca", "1c", "2/3", "1/3", 0.6645], ["Mg", "1a", 0, 0, 0.5009], ["Si", "1b", "1/3", "2/3", 0.7739], ["Si", "1c", "2/3", "1/3", 0.2262], ["O", "1b", "1/3", "2/3", 0.0046], ["O", "1c", "2/3", "1/3", 0.9923], ["O", "3d", 0.1747, 0.8253, 0.6783], ["O", "3d", 0.8247, 0.1753, 0.3231]], "relaxed_in": "r²SCAN", "starting_structure": "a calculated one from the Materials Project"}, "values": {"net_doping_per_cm3": [1e+18, 1e+19, 1e+20, 1e+21], "seebeck_coefficient_microvolt_per_K": {"300 K": [776, 577, 380, 188], "600 K": [836, 637, 439, 241], "900 K": [869, 671, 473, 274]}, "seebeck_coefficient_with_scattering_by_density_of_states_microvolt_per_K": {"300 K": [712, 514, 321, 165], "600 K": [813, 615, 418, 225], "900 K": [850, 652, 454, 257]}, "seebeck_coefficient_by_axis_microvolt_per_K": {"a": {"300 K": [784, 586, 389, 196], "600 K": [854, 656, 457, 260], "900 K": [896, 698, 500, 302]}, "c": {"300 K": [771, 573, 376, 184], "600 K": [825, 627, 428, 229], "900 K": [851, 652, 454, 254]}}, "conductivity_over_relaxation_time_1e18_per_ohm_m_s": {"300 K": [0.0068, 0.068, 0.67, 6.4], "600 K": [0.0057, 0.057, 0.57, 5.5], "900 K": [0.005, 0.05, 0.5, 4.8]}, "conductivity_over_relaxation_time_by_axis_1e18_per_ohm_m_s": {"a": {"300 K": [0.0034, 0.034, 0.34, 3.3], "600 K": [0.0031, 0.031, 0.31, 3.1], "900 K": [0.003, 0.03, 0.3, 3.0]}, "c": {"300 K": [0.014, 0.14, 1.3, 13], "600 K": [0.011, 0.11, 1.1, 10], "900 K": [0.0088, 0.088, 0.88, 8.5]}}, "fermi_level_below_the_valence_band_top_eV": {"300 K": [-0.16, -0.11, -0.04, 0.02], "600 K": [-0.39, -0.27, -0.15, -0.02], "900 K": [-0.63, -0.45, -0.27, -0.08]}, "conductivity_mass_in_electron_masses": {"300 K": [4.2, 4.2, 4.2, 4.4], "600 K": [5.0, 5.0, 5.0, 5.1], "900 K": [5.7, 5.7, 5.7, 5.8]}, "seebeck_mass_in_electron_masses": {"300 K": [8.9, 8.9, 8.9, 8.7], "600 K": [7.1, 7.1, 7.1, 6.8], "900 K": [6.1, 6.1, 6.1, 6.0]}, "highest_power_factor_over_relaxation_time_1e10_W_per_m_K2_s": {"300 K": 23, "600 K": 32, "900 K": 36}, "doping_at_that_power_factor_per_cm3": {"300 K": 1e+21, "600 K": 1e+21, "900 K": 1e+21}, "seebeck_coefficient_at_that_power_factor_microvolt_per_K": {"300 K": 188, "600 K": 241, "900 K": 274}, "gap_of_these_bands_eV": 6.64}, "ground_state": {"method": "r²SCAN", "program": "dft", "energy_above_hull_meV_per_atom": 14, "magnetic_order": "none"}, "notes_on_the_results": {"notes": ["The bands are r²SCAN's, corrected by a fit to HSE06's own levels at 53 k-points. Near the edges the fit misses a point that is left out of it by about 8 meV, on average.", "The bands have a gap of 6.64 eV, against a gap of 5.73 eV in r²SCAN with spin–orbit coupling.", "Within 0.3 eV of their top, the valence bands have maxima at K (2 valleys), at A (one valley, 0.13 eV lower), at A (one valley, 0.16 eV lower), at M (3 valleys, 0.20 eV lower) and further off at other points. Valleys with a barrier of under 15 meV between them count as one.", "The highest power factor is sought among the dopings of 10¹⁷ to 10²¹ per cm³ that give the coefficient the carriers' own sign, and leave the Fermi level within 0.5 eV of the gap. At 300, 600 and 900 K it is still rising at one of those limits."]}, "run_times": {"this_property": ["r²SCAN+SOC single point with band energies, 5 runs (14 atoms, 72 k-points): from 11 s (bands at 6 k-points) to 48 s (bands at 113 k-points) on 16 vCPUs, summing to 1.9 min.", "Gaussian-process model of a hybrid's correction to the bands, 3 runs: 1 to 2 s each on 4 vCPUs (AMD EPYC), summing to 5 s.", "HSE06+SOC single point with band energies, 2 runs (14 atoms, 18 k-points, light settings): 6.4 min (bands at 27 k-points) and 6.7 min (bands at 20 k-points) on 16 vCPUs (Intel Xeon).", "BoltzTraP2, band interpolation and Boltzmann transport (14 atoms, 24 bands, 149 irreducible k-points): 7 s on 4 vCPUs (AMD EPYC).", "BoltzTraP2, band interpolation and search for valleys (14 atoms, 24 bands, 149 irreducible k-points): 3 s on 4 vCPUs (AMD EPYC).", "Together these used 4.0 vCPU-hours."]}}